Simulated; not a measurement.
{"material": "Mo₃Si on AlAs(001)", "family": "semiconductors under one contact", "design": {"semiconductor": "AlAs", "face": "(001)", "contact": "Mo3Si"}, "name": "Mo₃Si on AlAs(001)", "semiconductor": "AlAs", "semiconductor_face": "(001)", "contact": "Mo3Si", "contact_structure": "A15", "contact_space_group": "Pm-3n", "spin": "none, so any magnetic order is left out", "terminating_element": null, "segregated_element": null, "method": "Periodic cells of alternating semiconductor and contact, each with two interfaces and its own orientation of the contact, which takes the strain. The learned potential PET-MAD chose each cell's endings and arrangement. Our DFT code then relaxed all but the semiconductor's middle in r²SCAN (PAW, 480 eV). A barrier joins r²SCAN's Fermi level to the bulk's HSE06 band edges through the electrostatic potential in that middle, with spin–orbit coupling in the valence edge. It and the interface energy are means of the cell's two interfaces. The interface energy is against the bulk semiconductor and the strained contact, whose strain energy is the learned potential's, at the chemical potentials given, which are in the middle of any range that is left free, and against the pure element for any added atoms. That with no reservoir has each cell at the potentials that favour it least, of those that the two crystals allow. A relaxation has settled once its forces are under 0.12 eV/Å and the next step promises under 0.03 eV, or once they are under 0.35 eV/Å and two steps have gained under 0.03 eV.", "check_against_measurements": {"summary": "The calculated electron barriers were compared with 84 published values, for cleanly laid metals and a few silicides on 16 semiconductors, and their difference between two semiconductors under one contact was 0.42 eV off (root mean square), or 0.38 eV without two partly finished cases. Diamond, SiC, GaN and ZnO were then set aside, as their barriers had been 0.6 to 1.2 eV off in separate checks of changing the contact, and on the other eleven it was 0.30 eV off, against 0.58 eV for predicting none, with barriers that were 0.16 eV too low on average, and nearly 0.4 eV on ZnS, ZnTe and CdTe. The difference between two contacts on one III–V crystal was worse than predicting none, and so was that between two nitrides or other such compounds on Si or Ge. On Ge, counting a later comparison, six of the seven contacts that were calculated under 0.35 eV measure 0.49 to 0.60. The ordered alloys, InAs, GaSb, AlSb, AlP, BP, BAs, BeTe, CdSe, the polar faces of CdS, compound contacts on any of these but Si and Ge, hole barriers, interface energies and the effect of changing the face are unchecked.", "properties": {"electron barrier": {"bar": "missed, with an error in a change of 0.42 eV, against a bar of 0.40 and 1.50 for predicting no change, once two partly finished cases are counted", "least_change_taken_as_resolved": "0.45 eV"}}, "failed": {"a barrier's change between two contacts on one III–V crystal": "an error in a change of 0.22 eV, against a bar of 0.40 and 0.17 for predicting no change", "a barrier's change between two nitrides or other such compounds on Si or Ge": "an error in a change of 0.36 eV, against a bar of 0.40 and 0.26 for predicting no change"}}, "notes": ["with one cell, the barrier is that of the arrangement found, and another search could give a different one", "arsenic's chemical potential is against its layers as r²SCAN relaxed them, which lie much further apart than in grey arsenic", "every interface is clean and at 0 K; the search lets the outer 3 to 4 Å of each crystal mix, which for a reactive metal can take up most or all of the contact, as that may be only 11 Å thick", "the search is short and can miss the lowest arrangement, and the barriers have no image lowering or band bending", "the k-mesh is shifted to leave out the zone's centre, so states at a band's very edge aren't sampled; a negative barrier means that the Fermi level lies in the band, and its size is rough", "VASP supplied the band edges' small steps from the k-mesh to the true extrema, and the spin–orbit shift"], "electron_barrier_eV": 0.87, "hole_barrier_eV": 1.12, "hse06_band_gap_eV": 1.99, "interface_energy_J_per_m2": 1.74, "interface_energy_with_no_reservoir_J_per_m2": 1.84, "values_are": "means over the cells", "cells_without_a_result": 0, "barrier_standard_error_eV": 0.17, "barrier_standard_error_is": "from the difference between a cell's two interfaces", "chemical_potentials_against_the_elements_eV": {"Al": -0.63, "As": -0.63, "Mo": -0.22, "Si": -0.66}, "cells": [{"contact_face": "(110)", "contact_strains_percent": [0.7, -5.1], "area_angstrom2": 96.7, "formula": "Al47As49Mo72Si24", "electron_barrier_eV": 0.87, "hole_barrier_eV": 1.12, "interface_energy_J_per_m2": 1.74, "rough_electron_barriers_at_the_semiconductors_upper_and_lower_faces_from_the_field_in_its_middle_eV": [0.7, 1.04], "k_mesh": [4, 2, 1], "largest_force_eV_per_angstrom": 0.115, "relaxation_settled": true, "thickest_mixed_layer_angstrom": 0.0, "contact_atoms": 96, "contact_atoms_over_3.6_angstrom_from_the_semiconductors": 65, "structure_from_the_learned_potential": {"lattice_angstrom": [[8.028, 0.0, 0.0], [0.0, 12.041, 0.0], [1.827, -2.039, 37.142]], "species": ["Mo", "Mo", "Mo", "Mo", "Mo", "Mo", "Mo", "Mo", "Mo", "Mo", "Mo", "Mo", "Mo", "Mo", "Mo", "Mo", "Mo", "Mo", "Si", "Si", "Si", "Si", "Si", "Si", "Al", "Al", "Al", "Al", "Al", "As", "As", "As", "As", "As", "As", "As", "Al", "Al", "Al", "Al", "Al", "Al", "As", "As", "As", "As", "As", "As", "Al", "Al", "Al", "Al", "Al", "Al", "As", "As", "As", "As", "As", "As", "Al", "Al", "Al", "Al", "Al", "Al", "As", "As", "As", "As", "As", "As", "Al", "Al", "Al", "Al", "Al", "Al", "As", "As", "As", "As", "As", "As", "Al", "Al", "Al", "Al", "Al", "Al", "As", "As", "As", "As", "As", "As", "Al", "Al", "Al", "Al", "Al", "Al", "As", "As", "As", "As", "As", "As", "Al", "Al", "Al", "Al", "Al", "Al", "As", "As", "As", "As", "As", "As", "Mo", "Mo", "Mo", "Mo", "Mo", "Mo", "Mo", "Mo", "Mo", "Mo", "Mo", "Mo", "Mo", "Mo", "Mo", "Mo", "Mo", "Mo", "Si", "Si", "Si", "Si", "Si", "Si", "Mo", "Mo", "Mo", "Mo", "Mo", "Mo", "Mo", "Mo", "Mo", "Mo", "Mo", "Mo", "Mo", "Mo", "Mo", "Mo", "Mo", "Mo", "Si", "Si", "Si", "Si", "Si", "Si", "Mo", "Mo", "Mo", "Mo", "Mo", "Mo", "Mo", "Mo", "Mo", "Mo", "Mo", "Mo", "Mo", "Mo", "Mo", "Mo", "Mo", "Mo", "Si", "Si", "Si", "Si", "Si", "Si"], "cartesian_positions_angstrom": [[0.2, 4.586, -14.153], [0.112, 7.529, -14.148], [2.884, 0.563, -14.145], [5.435, 11.554, -14.134], [2.77, 3.5, -14.144], [5.553, 8.62, -14.14], [4.175, 6.058, -13.332], [0.137, 0.032, -13.307], [5.511, 4.057, -13.305], [2.829, 8.05, -13.3], [6.832, 2.054, -13.27], [1.49, 10.06, -13.255], [1.353, 2.466, -12.322], [6.749, 6.466, -12.306], [6.948, 9.651, -12.309], [1.608, 5.683, -12.249], [4.048, 10.448, -12.177], [4.266, 1.64, -12.174], [2.167, 0.103, -11.732], [4.902, 8.089, -11.734], [3.452, 3.998, -11.742], [6.138, 12.016, -11.703], [7.592, 4.14, -11.678], [0.742, 8.021, -11.666], [2.481, 9.963, -10.126], [5.355, 6.021, -9.988], [2.588, 2.014, -9.942], [5.5, 1.967, -9.911], [5.488, 10.054, -9.902], [2.689, 5.932, -9.869], [5.996, 4.013, -8.602], [2.028, 11.975, -8.592], [2.0, 8.039, -8.56], [5.872, 8.02, -8.517], [6.038, 12.043, -8.491], [2.135, 3.97, -8.433], [7.951, 8.034, -7.18], [8.015, 4.031, -7.169], [0.042, 0.0, -7.132], [4.005, 12.023, -7.1], [3.962, 8.049, -7.03], [4.104, 3.996, -7.004], [4.017, 1.972, -5.654], [4.014, 6.026, -5.648], [4.004, 10.051, -5.646], [8.036, 2.023, -5.72], [8.024, 6.031, -5.728], [8.033, 10.028, -5.712], [6.021, 10.034, -4.257], [6.021, 2.007, -4.257], [6.021, 6.021, -4.257], [2.007, 10.034, -4.257], [2.007, 2.007, -4.257], [2.007, 6.021, -4.257], [6.021, 0.0, -2.838], [6.021, 4.014, -2.838], [6.021, 8.028, -2.838], [2.007, 12.041, -2.838], [2.007, 4.014, -2.838], [2.007, 8.028, -2.838], [0.0, 8.028, -1.419], [0.0, 0.0, -1.419], [0.0, 4.014, -1.419], [4.014, 8.028, -1.419], [4.014, 0.0, -1.419], [4.014, 4.014, -1.419], [0.0, 10.034, 0.0], [0.0, 2.007, 0.0], [0.0, 6.021, 0.0], [4.014, 10.034, 0.0], [4.014, 2.007, 0.0], [4.014, 6.021, 0.0], [2.007, 6.021, 1.419], [2.007, 10.034, 1.419], [2.007, 2.007, 1.419], [6.021, 6.021, 1.419], [6.021, 10.034, 1.419], [6.021, 2.007, 1.419], [2.007, 8.028, 2.838], [2.007, 0.0, 2.838], [2.007, 4.014, 2.838], [6.021, 8.028, 2.838], [6.021, 0.0, 2.838], [6.021, 4.014, 2.838], [4.014, 4.014, 4.257], [4.014, 8.028, 4.257], [4.014, 0.0, 4.257], [8.028, 4.014, 4.257], [8.028, 8.028, 4.257], [8.028, 0.0, 4.257], [3.985, 6.034, 5.69], [3.985, 10.027, 5.708], [3.999, 1.999, 5.674], [8.042, 6.028, 5.673], [8.055, 10.042, 5.708], [8.054, 1.992, 5.688], [6.022, 6.058, 7.038], [6.019, 1.968, 7.04], [6.02, 10.036, 7.068], [2.023, 2.007, 7.126], [1.986, 6.03, 7.129], [2.005, 10.036, 7.188], [6.031, 4.012, 8.358], [5.975, 8.05, 8.506], [6.06, 12.018, 8.512], [2.012, 4.017, 8.569], [2.126, 0.025, 8.641], [1.874, 8.011, 8.646], [4.122, 4.066, 9.898], [7.937, 3.963, 9.909], [3.969, 7.888, 9.925], [0.039, 0.144, 9.934], [4.176, 0.127, 10.13], [7.847, 7.897, 10.139], [7.945, 10.062, 11.551], [5.251, 2.052, 11.561], [4.042, 10.018, 11.552], [6.732, 5.987, 11.567], [1.28, 2.032, 11.636], [2.677, 6.012, 11.644], [4.764, 7.594, 12.407], [2.074, 11.618, 12.403], [7.218, 0.45, 12.407], [1.877, 8.459, 12.4], [4.539, 4.409, 12.431], [7.444, 3.635, 12.435], [4.644, 0.012, 13.387], [5.993, 10.038, 13.397], [7.342, 8.024, 13.392], [3.299, 2.013, 13.44], [0.656, 6.023, 13.446], [1.979, 4.02, 13.459], [0.672, 10.577, 14.141], [3.282, 9.505, 14.14], [0.591, 1.484, 14.184], [3.362, 6.557, 14.19], [6.005, 2.533, 14.198], [5.973, 5.508, 14.199], [2.628, 12.037, 15.071], [6.664, 0.004, 15.077], [5.318, 8.041, 15.079], [1.329, 8.05, 15.074], [7.978, 4.011, 15.104], [4.005, 4.032, 15.105], [1.966, 2.511, 15.971], [4.641, 10.545, 15.943], [7.329, 6.536, 15.954], [1.986, 5.527, 15.974], [4.65, 1.502, 15.952], [7.338, 9.535, 15.946], [0.635, 0.003, 16.831], [3.317, 8.037, 16.834], [5.99, 4.02, 16.847], [7.325, 2.009, 16.856], [1.977, 10.04, 16.835], [4.657, 6.03, 16.858], [3.309, 3.506, 17.729], [5.983, 11.534, 17.716], [0.638, 7.528, 17.73], [0.643, 4.532, 17.732], [3.312, 0.51, 17.73], [5.995, 8.547, 17.719], [5.322, 2.013, 18.607], [8.001, 10.046, 18.603], [2.652, 6.037, 18.613], [1.303, 2.008, 18.613], [3.98, 10.04, 18.605], [6.66, 6.031, 18.61], [7.327, 0.507, 19.483], [1.977, 8.544, 19.485], [4.654, 4.528, 19.487], [7.325, 3.508, 19.487], [1.972, 11.534, 19.487], [4.652, 7.531, 19.486], [5.989, 10.039, 20.343], [0.641, 6.029, 20.354], [3.314, 2.009, 20.352], [4.651, 0.002, 20.362], [7.328, 8.035, 20.365], [1.979, 4.019, 20.362], [0.638, 1.499, 21.272], [3.318, 9.529, 21.276], [5.992, 5.519, 21.257], [5.987, 2.517, 21.258], [0.624, 10.546, 21.275], [3.316, 6.541, 21.275], [2.645, -0.006, 22.134], [5.327, 8.032, 22.149], [8.011, 4.022, 22.122], [6.652, 0.012, 22.147], [1.304, 8.046, 22.14], [3.979, 4.018, 22.135]]}, "structure_relaxed_in_r2scan": {"lattice_angstrom": [[8.028, 0.0, 0.0], [0.0, 12.041, 0.0], [1.862, -2.037, 37.204]], "species": ["Mo", "Mo", "Mo", "Mo", "Mo", "Mo", "Mo", "Mo", "Mo", "Mo", "Mo", "Mo", "Mo", "Mo", "Mo", "Mo", "Mo", "Mo", "Si", "Si", "Si", "Si", "Si", "Si", "Al", "Al", "Al", "Al", "Al", "As", "As", "As", "As", "As", "As", "As", "Al", "Al", "Al", "Al", "Al", "Al", "As", "As", "As", "As", "As", "As", "Al", "Al", "Al", "Al", "Al", "Al", "As", "As", "As", "As", "As", "As", "Al", "Al", "Al", "Al", "Al", "Al", "As", "As", "As", "As", "As", "As", "Al", "Al", "Al", "Al", "Al", "Al", "As", "As", "As", "As", "As", "As", "Al", "Al", "Al", "Al", "Al", "Al", "As", "As", "As", "As", "As", "As", "Al", "Al", "Al", "Al", "Al", "Al", "As", "As", "As", "As", "As", "As", "Al", "Al", "Al", "Al", "Al", "Al", "As", "As", "As", "As", "As", "As", "Mo", "Mo", "Mo", "Mo", "Mo", "Mo", "Mo", "Mo", "Mo", "Mo", "Mo", "Mo", "Mo", "Mo", "Mo", "Mo", "Mo", "Mo", "Si", "Si", "Si", "Si", "Si", "Si", "Mo", "Mo", "Mo", "Mo", "Mo", "Mo", "Mo", "Mo", "Mo", "Mo", "Mo", "Mo", "Mo", "Mo", "Mo", "Mo", "Mo", "Mo", "Si", "Si", "Si", "Si", "Si", "Si", "Mo", "Mo", "Mo", "Mo", "Mo", "Mo", "Mo", "Mo", "Mo", "Mo", "Mo", "Mo", "Mo", "Mo", "Mo", "Mo", "Mo", "Mo", "Si", "Si", "Si", "Si", "Si", "Si"], "cartesian_positions_angstrom": [[0.175, 4.601, -14.187], [0.075, 7.517, -14.199], [2.866, 0.569, -14.17], [5.388, 11.549, -14.169], [2.743, 3.497, -14.185], [5.511, 8.629, -14.186], [4.126, 6.053, -13.404], [0.106, 0.034, -13.328], [5.473, 4.056, -13.361], [2.785, 8.049, -13.349], [6.807, 2.061, -13.296], [1.447, 10.056, -13.28], [1.327, 2.449, -12.359], [6.67, 6.448, -12.322], [6.893, 9.665, -12.344], [1.591, 5.69, -12.27], [3.992, 10.442, -12.203], [4.235, 1.645, -12.189], [2.165, 0.108, -11.782], [4.85, 8.072, -11.79], [3.414, 4.003, -11.794], [6.072, 12.006, -11.762], [7.563, 4.156, -11.73], [0.671, 7.99, -11.734], [2.606, 10.03, -10.022], [5.451, 6.064, -9.938], [2.511, 2.038, -9.984], [5.438, 1.918, -9.879], [5.644, 9.996, -9.961], [2.757, 5.901, -9.874], [5.996, 3.988, -8.601], [2.031, 12.019, -8.552], [2.042, 8.058, -8.558], [5.934, 8.019, -8.45], [6.022, 12.002, -8.485], [2.138, 3.976, -8.434], [8.003, 8.041, -7.152], [8.013, 4.028, -7.168], [0.026, -0.001, -7.119], [4.008, 12.021, -7.082], [3.989, 8.045, -7.026], [4.109, 3.995, -7.009], [4.018, 1.975, -5.644], [4.016, 6.021, -5.641], [4.006, 10.047, -5.632], [8.036, 2.024, -5.709], [8.031, 6.025, -5.718], [8.036, 10.033, -5.691], [6.021, 10.034, -4.257], [6.021, 2.007, -4.257], [6.021, 6.021, -4.257], [2.007, 10.034, -4.257], [2.007, 2.007, -4.257], [2.007, 6.021, -4.257], [6.021, 0.0, -2.838], [6.021, 4.014, -2.838], [6.021, 8.028, -2.838], [2.007, 12.041, -2.838], [2.007, 4.014, -2.838], [2.007, 8.028, -2.838], [0.0, 8.028, -1.419], [0.0, 0.0, -1.419], [0.0, 4.014, -1.419], [4.014, 8.028, -1.419], [4.014, 0.0, -1.419], [4.014, 4.014, -1.419], [0.0, 10.034, 0.0], [0.0, 2.007, 0.0], [0.0, 6.021, 0.0], [4.014, 10.034, 0.0], [4.014, 2.007, 0.0], [4.014, 6.021, 0.0], [2.007, 6.021, 1.419], [2.007, 10.034, 1.419], [2.007, 2.007, 1.419], [6.021, 6.021, 1.419], [6.021, 10.034, 1.419], [6.021, 2.007, 1.419], [2.007, 8.028, 2.838], [2.007, 0.0, 2.838], [2.007, 4.014, 2.838], [6.021, 8.028, 2.838], [6.021, 0.0, 2.838], [6.021, 4.014, 2.838], [4.014, 4.014, 4.257], [4.014, 8.028, 4.257], [4.014, 0.0, 4.257], [8.028, 4.014, 4.257], [8.028, 8.028, 4.257], [8.028, 0.0, 4.257], [4.006, 6.031, 5.674], [3.997, 10.029, 5.687], [3.99, 2.004, 5.67], [8.052, 6.024, 5.669], [8.047, 10.041, 5.686], [8.038, 1.996, 5.674], [6.034, 6.064, 7.047], [6.01, 1.965, 7.046], [6.022, 10.036, 7.072], [2.001, 1.998, 7.118], [2.014, 6.034, 7.116], [2.007, 10.036, 7.15], [6.028, 4.014, 8.371], [6.043, 8.052, 8.507], [6.004, 12.021, 8.508], [2.01, 4.016, 8.552], [2.064, 0.015, 8.6], [1.946, 8.016, 8.595], [4.107, 3.98, 9.898], [7.945, 4.049, 9.906], [4.024, 7.948, 9.922], [-0.012, 0.095, 9.932], [4.092, 0.129, 10.122], [7.951, 7.895, 10.131], [7.962, 10.052, 11.521], [5.25, 2.024, 11.528], [4.02, 10.028, 11.52], [6.736, 6.019, 11.536], [1.284, 2.01, 11.624], [2.672, 6.035, 11.635], [4.763, 7.618, 12.43], [2.082, 11.612, 12.46], [7.222, 0.426, 12.431], [1.864, 8.46, 12.457], [4.522, 4.399, 12.438], [7.466, 3.648, 12.44], [4.652, 0.016, 13.398], [5.991, 10.04, 13.398], [7.331, 8.025, 13.408], [3.303, 2.008, 13.468], [0.652, 6.033, 13.475], [1.978, 4.022, 13.454], [0.649, 10.577, 14.159], [3.307, 9.505, 14.158], [0.607, 1.49, 14.182], [3.349, 6.55, 14.185], [5.994, 2.535, 14.19], [5.984, 5.508, 14.194], [2.628, 12.029, 15.085], [6.668, 0.008, 15.093], [5.313, 8.035, 15.097], [1.33, 8.056, 15.087], [7.97, 3.999, 15.106], [4.011, 4.04, 15.107], [1.962, 2.511, 15.982], [4.643, 10.548, 15.971], [7.315, 6.546, 15.982], [1.992, 5.53, 15.984], [4.667, 1.496, 15.98], [7.338, 9.536, 15.97], [0.637, 0.005, 16.838], [3.318, 8.036, 16.842], [5.991, 4.02, 16.857], [7.323, 2.007, 16.878], [1.977, 10.041, 16.852], [4.659, 6.034, 16.88], [3.315, 3.506, 17.725], [5.996, 11.532, 17.735], [0.649, 7.523, 17.737], [0.638, 4.536, 17.728], [3.306, 0.519, 17.736], [5.988, 8.554, 17.734], [5.319, 2.009, 18.627], [8.004, 10.046, 18.621], [2.65, 6.036, 18.631], [1.301, 2.004, 18.626], [3.978, 10.039, 18.622], [6.66, 6.033, 18.627], [7.332, 0.513, 19.508], [1.977, 8.551, 19.507], [4.651, 4.533, 19.5], [7.329, 3.506, 19.499], [1.973, 11.536, 19.504], [4.653, 7.53, 19.502], [5.989, 10.041, 20.364], [0.639, 6.029, 20.356], [3.312, 2.011, 20.357], [4.652, 0.004, 20.368], [7.329, 8.036, 20.366], [1.974, 4.019, 20.361], [0.649, 1.501, 21.28], [3.317, 9.536, 21.287], [5.989, 5.526, 21.261], [5.993, 2.519, 21.263], [0.633, 10.544, 21.286], [3.308, 6.547, 21.274], [2.655, -0.002, 22.152], [5.321, 8.037, 22.155], [8.015, 4.026, 22.136], [6.659, 0.002, 22.153], [1.295, 8.04, 22.157], [3.968, 4.017, 22.127]]}}], "notes_on_the_results": {"notes": ["the search could add or remove atoms at the chemical potentials given, as if from a reservoir, and the interface energy includes what that gained; had the two crystals been their only source, with pure elements left over, the same cells would give 1.84 J/m², or less if those elements reacted in turn"]}, "run_times": ["structure search with the learned potential PET-MAD (192 atoms): 947 s on 16 vCPUs (AMD EPYC).", "r²SCAN relaxation in our DFT code (192 atoms): 214 s on 16 vCPUs (AMD EPYC).", "r²SCAN single point in our DFT code (192 atoms): 1,064 s on 16 vCPUs (AMD EPYC)."]}